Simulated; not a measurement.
{"formula": "SrYCu2O5", "space_group": "P4/mmm", "property": "refractive index and optical absorption", "method": {"name": "r²SCAN by independent particles, moved to HSE06's gap, without excitons, local fields, phonons or spin–orbit coupling", "program": "dft", "known_error": "We have no test on magnets, and in our tests on 54 other crystals with direct gaps over 1.2 eV, it missed the refractive index measured below the gap by 3% on average."}, "notes": ["HSE06 can hold up moments and open a false gap in a compound of more than divalent copper that is really a metal.", "The onsets share the error of HSE06's gap. In our tests on nine magnetic oxides of copper, HSE06's gap was always wider than the measured one, by 1.4 eV on average.", "The remaining notes are on the crystal's structure and ground state.", "r²SCAN can choose the wrong magnetic order, or give one to a crystal that really has none."], "caution": "Some of these results are doubtful; see the notes after them.", "structure": {"cell": {"a": 3.814, "c": 7.358}, "sites": [["Sr", "1a", 0, 0, 0], ["Y", "1b", 0, 0, 0.5], ["Cu", "2h", 0.5, 0.5, 0.2673], ["O", "1c", 0.5, 0.5, 0], ["O", "4i", 0, 0.5, 0.3064]], "relaxed_in": "r²SCAN", "starting_structure": "a calculated one from the Alexandria database"}, "values": {"refractive_index_at_long_wavelengths": 2.95, "electronic_permittivity": 8.71, "refractive_index_at_589_nm": 5.03, "refractive_index_at_589_nm_by_polarisation": {"across c": 4.36, "along c": 6.2}, "birefringence_at_long_wavelengths": 0.052, "birefringence_at_589_nm": 1.832, "abbe_number": null, "onset_of_direct_absorption_at_1_per_μm_eV": 1.73, "onset_above_band_gap_eV": 0.61, "onset_of_direct_absorption_at_10_per_μm_eV": 1.99, "direct_absorption_at_589_nm_per_μm": 36, "efficiency_of_an_ideal_solar_cell_0.5_μm_thick_by_direct_absorption_percent": 16.5}, "ground_state": {"method": "r²SCAN", "program": "dft", "energy_above_hull_meV_per_atom": 43, "magnetic_order": "antiferromagnetic"}, "notes_on_the_results": {"notes": ["Every transition is moved up by 1.08 eV, which makes the least direct gap 1.62 eV, as in HSE06. The band gap in HSE06 is 1.12 eV, and without phonons nothing is absorbed between the two.", "The transition across r²SCAN's least direct gap is forbidden or nearly so: its Kane energy 2|p|²/m is under 0.01 eV. The first transition at that point whose mean Kane energy is 1 eV or more lies 0.73 eV higher.", "The polarisations' onsets lie close together: their spread, from where one reaches 1 per μm to where all do, is 0.06 eV.", "Up to 9 eV, the mean ε₂, smoothed by 0.1 eV, has peaks of 22 at 2.3 eV, 2.8 at 4.4 eV and 1.7 at 5.8 eV.", "Light of 589 nm lies above the direct gap, so the index there is the real part of a complex one, which we haven't tested and which can change fast with the wavelength. The mean index doesn't rise from 656 nm to 486, where it is 4.27 and 2.40, so it has no Abbe number.", "Sunlight (AM1.5G) offers 43.7 mA/cm² above the band gap of 1.12 eV, of which a film 500 nm thick on a mirror, with no reflection at its front, absorbs 22.1 by direct transitions. With only the radiative loss of a perfect absorber with that gap, a film's efficiency would be 16.5%. With so indirect a gap a real film also absorbs with a phonon's help, as silicon does, and could be far more efficient. That is as uncertain as the absorption near the edge.", "The shift exceeds the gap that it corrects, so the strength of the absorption near the edge is uncertain. Where that absorption is strong, the index is uncertain too, even at long wavelengths. In a magnet one shift for all transitions is crude, and those within an ion's own shell, which colour many such crystals, are missing.", "The remaining notes are on the crystal's structure and ground state.", "The Cu ions lie on a symmetry axis and, by a rough count from the net moment, may have their d level partly filled, and no run started from a Jahn–Teller distortion that alternates from ion to ion. So r²SCAN could have missed a gap that needs such a distortion, or an order of the orbitals or charges.", "Without a U, the gap in r²SCAN of a compound with moments on an open d shell can be several times too narrow."]}, "run_times": {"this_property": ["HSE06 single point with band energies (18 atoms, 32 k-points, bands at 3 k-points, spin-polarised): 40 s on 16 vCPUs (AMD EPYC).", "r²SCAN single point with independent-particle optics (18 atoms, 400 k-points, 200-point k-mesh for the optics, 158 bands, k·p interpolation between the k-points, spin-polarised): 50 s on 16 vCPUs (AMD EPYC).", "r²SCAN single point with independent-particle optics (18 atoms, 400 k-points, 1 k-point for the optics, 43 empty bands, spin-polarised): 31 s on 16 vCPUs (AMD EPYC).", "Together these used 32 vCPU-minutes."]}}